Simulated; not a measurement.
{"material": "amorphous Hf₀.₉Tm₀.₁O₁.₉₅ on 4H-SiC", "family": "amorphous insulators on GaN and silicon carbide", "design": {"channel": "4H-SiC", "host": "Hf", "guest": "Tm", "share": 0.1, "nitrogen": 0}, "what": "one cell of amorphous Hf₀.₉Tm₀.₁O₁.₉₅", "formula": "Hf32Tm4O70", "method": "Quenched from the melt with the learned potential PET-MAD, which also gave the vibrations, and relaxed with its cell in r²SCAN (our DFT code). The gap with vibrations is from one snapshot, so its difference from the gap at rest is noisy. A gap is at Γ. It passes over one filled level for every 20 anions, and up to as many empty ones that are spread over fewer than ten atoms. The optical permittivity is from r²SCAN in VASP.", "check_against_measurements": {"summary": "Barriers for holes were compared with 18 photoemission values from three groups, mostly of simple oxides on GaN. A change of insulator within one group's values was 0.63 eV off, against 1.03 eV for predicting no change, but among the metal oxides alone it was hardly better than predicting no change. Barriers for electrons failed the same check (1.6 eV off, no better than no change), and oxynitrides, the interface's own dipole and the other properties are unchecked.", "properties": {"barrier for holes": {"bar": "missed, with an error in a change of 0.63 eV, where 0.5 was allowed and predicting no change gives 1.03", "least_change_taken_as_resolved": "0.65 eV"}}, "failed": {"barrier for electrons": "an error in a change of 1.63 eV, against a bar of 0.50 and 1.60 for predicting no change"}}, "known_limit": "Against 12 measured cases on GaN and SiC, ten of this method's conduction edges were within about 0.8 eV, as often high as low. MgO's was about 3 eV too low, and that of an oxide of Al and Ti 1.5 eV too high. So a change in the barrier for electrons between insulators was no better than predicting none. Where our DFT code holds a lanthanide's 4f shell in the core, it uses pslibrary's PAW files with an added f projector. That projector was set by agreement with VASP, so a repeat in VASP isn't wholly independent.", "caveats": ["The learned potential treated Tm as Lu. DFT has Tm with its 4f shell in the core, so the edges leave out any 4f levels.", "By our own rule, a cell is partly crystallised if its cations' strongest Bragg peak is over half a perfect crystal's. Glassy ones have 0.15 to 0.4 of it, and some lie between.", "The hybrid's gaps of these glasses can miss those of real films by about 2 eV either way. Silica's is 9.9 eV against a measured 8.9 (Afanas'ev and Stesmans, 2000), and MgO's barriers on GaN are 2.3 eV for holes and 0.1 for electrons, against a measured 1.2 and 2.8 (Supardan and colleagues, 2019)."], "quench_ps": 14.1, "partly_crystallised": true, "density_g_cm3": 8.8, "optical_permittivity_zz": 3.999, "gap_ev": {"r2scan": 4.719, "hse06": 5.788, "dielectric_dependent_pbe0": 6.539, "dielectric_dependent_pbe0_with_vibrations": 6.351}, "cations": {"Hf": {"anions_around": 6.156, "median_bond_angstrom": 2.096}, "Tm": {"anions_around": 7.25, "median_bond_angstrom": 2.304}}, "largest_force_left_ev_angstrom": 0.031, "structure_from_learned_potential": {"lattice_angstrom": [[11.237, 0.0, 0.0], [0.0, 11.237, 0.0], [0.0, 0.0, 11.237]], "sites_fractional": [["O", 0.4073, 0.639, 0.2631], ["O", 0.5746, 0.4172, 0.9341], ["O", 0.905, 0.0568, 0.3703], ["O", 0.5775, 0.7396, 0.6854], ["O", 0.9272, 0.185, 0.6889], ["O", 0.0998, 0.918, 0.6919], ["Tm", 0.35, 0.0053, 0.9157], ["Tm", 0.9456, 0.3469, 0.8036], ["Hf", 0.9671, 0.5375, 0.087], ["O", 0.6059, 0.7418, 0.2131], ["Hf", 0.6468, 0.2901, 0.5826], ["O", 0.5083, 0.8707, 0.9893], ["O", 0.727, 0.1453, 0.5084], ["Hf", 0.5198, 0.7445, 0.8499], ["Hf", 0.3097, 0.285, 0.6857], ["O", 0.7136, 0.229, 0.7553], ["Hf", 0.4546, 0.7739, 0.1364], ["O", 0.2746, 0.1015, 0.6773], ["O", 0.3535, 0.4268, 0.5915], ["O", 0.5095, 0.6292, 0.0093], ["Hf", 0.5644, 0.2527, 0.8557], ["Hf", 0.9471, 0.8379, 0.6184], ["Hf", 0.6188, 0.0212, 0.0351], ["O", 0.5507, 0.9796, 0.5592], ["O", 0.3596, 0.3277, 0.8663], ["O", 0.0066, 0.2919, 0.3858], ["Hf", 0.8011, 0.98, 0.2546], ["O", 0.3696, 0.8551, 0.7952], ["O", 0.0614, 0.3818, 0.1413], ["O", 0.2706, 0.2463, 0.5028], ["Hf", 0.7965, 0.5455, 0.5866], ["O", 0.6963, 0.187, 0.9927], ["O", 0.9629, 0.5604, 0.2793], ["O", 0.96, 0.5238, 0.5052], ["Tm", 0.1696, 0.3156, 0.9711], ["O", 0.4969, 0.2578, 0.6902], ["Hf", 0.2443, 0.0675, 0.4912], ["O", 0.5321, 0.728, 0.4551], ["O", 0.1832, 0.1066, 0.8941], ["Hf", 0.6828, 0.5492, 0.0278], ["O", 0.6931, 0.6963, 0.9049], ["O", 0.9814, 0.6746, 0.9634], ["O", 0.1731, 0.7235, 0.8425], ["Hf", 0.8776, 0.4251, 0.3605], ["Hf", 0.2398, 0.798, 0.6822], ["Hf", 0.0211, 0.6273, 0.7951], ["Hf", 0.0518, 0.0539, 0.02], ["O", 0.726, 0.9507, 0.8871], ["O", 0.3245, 0.6846, 0.5743], ["O", 0.3033, 0.7017, 0.0629], ["Hf", 0.0412, 0.6557, 0.4205], ["O", 0.2334, 0.4341, 0.3225], ["Hf", 0.4111, 0.4927, 0.9383], ["Hf", 0.6498, 0.837, 0.5496], ["O", 0.0762, 0.6928, 0.6253], ["O", 0.2154, 0.9405, 0.0524], ["O", 0.1723, 0.1722, 0.1143], ["O", 0.8172, 0.6466, 0.0956], ["O", 0.8156, 0.3502, 0.5243], ["O", 0.6188, 0.4906, 0.1776], ["O", 0.4897, 0.494, 0.4219], ["O", 0.8101, 0.3304, 0.231], ["Hf", 0.254, 0.5682, 0.2013], ["Hf", 0.5828, 0.0717, 0.4121], ["O", 0.5183, 0.0885, 0.8828], ["O", 0.9929, 0.8828, 0.0402], ["O", 0.3622, 0.8747, 0.2567], ["O", 0.911, 0.7735, 0.7871], ["O", 0.6561, 0.0764, 0.2251], ["O", 0.4178, 0.5987, 0.7976], ["Hf", 0.3531, 0.7663, 0.4109], ["Tm", 0.4756, 0.5748, 0.604], ["O", 0.6409, 0.4679, 0.6345], ["O", 0.8884, 0.5143, 0.7384], ["O", 0.2891, 0.4534, 0.0628], ["O", 0.8075, 0.9538, 0.6364], ["O", 0.7411, 0.5439, 0.4055], ["O", 0.3362, 0.2465, 0.2624], ["Hf", 0.1434, 0.7736, 0.0148], ["O", 0.8303, 0.4284, 0.9972], ["O", 0.6976, 0.9175, 0.3893], ["Hf", 0.8396, 0.2554, 0.0782], ["O", 0.7987, 0.7225, 0.5769], ["Hf", 0.9159, 0.1742, 0.4938], ["O", 0.2694, 0.8896, 0.5143], ["O", 0.1709, 0.0923, 0.3274], ["O", 0.9817, 0.2379, 0.959], ["O", 0.5358, 0.2529, 0.4444], ["O", 0.1341, 0.2913, 0.7527], ["Hf", 0.5938, 0.5956, 0.3142], ["Hf", 0.3185, 0.0636, 0.2175], ["Hf", 0.3819, 0.3527, 0.4106], ["Hf", 0.8326, 0.7977, 0.9663], ["O", 0.9597, 0.0327, 0.8541], ["Hf", 0.0921, 0.1006, 0.7326], ["O", 0.0632, 0.4735, 0.9024], ["O", 0.4032, 0.0585, 0.381], ["O", 0.7515, 0.8999, 0.0985], ["O", 0.0726, 0.0963, 0.547], ["O", 0.1064, 0.6458, 0.1382], ["O", 0.4433, 0.0623, 0.092], ["Hf", 0.149, 0.2752, 0.2677], ["O", 0.2051, 0.677, 0.3574], ["Hf", 0.8022, 0.0628, 0.7739], ["O", 0.9084, 0.0967, 0.1312], ["O", 0.9761, 0.8118, 0.4419]]}, "structure_after_r2scan": {"lattice_angstrom": [[11.101, 0.151, -0.112], [0.151, 11.322, -0.173], [-0.112, -0.173, 11.278]], "sites_fractional": [["O", 0.4057, 0.6408, 0.2571], ["O", 0.5702, 0.4229, 0.9364], ["O", 0.8975, 0.0654, 0.3682], ["O", 0.5756, 0.7403, 0.6834], ["O", 0.9242, 0.1858, 0.69], ["O", 0.0971, 0.9201, 0.6864], ["Tm", 0.3518, 0.0029, 0.9143], ["Tm", 0.9348, 0.3476, 0.8135], ["Hf", 0.9728, 0.5369, 0.081], ["O", 0.6029, 0.7432, 0.2163], ["Hf", 0.6486, 0.2921, 0.5933], ["O", 0.5079, 0.87, 0.9884], ["O", 0.7304, 0.1427, 0.5294], ["Hf", 0.52, 0.7432, 0.8473], ["Hf", 0.3079, 0.2876, 0.6861], ["O", 0.716, 0.2388, 0.7706], ["Hf", 0.4527, 0.7735, 0.1324], ["O", 0.2773, 0.1061, 0.6777], ["O", 0.356, 0.4272, 0.594], ["O", 0.516, 0.6348, 0.0071], ["Hf", 0.5575, 0.2562, 0.8639], ["Hf", 0.9439, 0.8347, 0.6181], ["Hf", 0.6188, 0.0235, 0.0374], ["O", 0.551, 0.9831, 0.5639], ["O", 0.3594, 0.3346, 0.8667], ["O", 0.0086, 0.2931, 0.3853], ["Hf", 0.7992, 0.9704, 0.2605], ["O", 0.3685, 0.8538, 0.7911], ["O", 0.0675, 0.3821, 0.1406], ["O", 0.2711, 0.248, 0.5041], ["Hf", 0.7969, 0.5441, 0.5843], ["O", 0.6874, 0.19, 0.0037], ["O", 0.9656, 0.5572, 0.2776], ["O", 0.9615, 0.522, 0.5032], ["Tm", 0.1748, 0.3105, 0.9717], ["O", 0.4977, 0.2571, 0.694], ["Hf", 0.2479, 0.0702, 0.4909], ["O", 0.5291, 0.7307, 0.453], ["O", 0.1846, 0.1076, 0.8947], ["Hf", 0.6866, 0.5513, 0.0256], ["O", 0.6967, 0.6943, 0.8998], ["O", 0.9831, 0.6733, 0.9587], ["O", 0.1741, 0.7228, 0.8376], ["Hf", 0.8794, 0.4269, 0.3566], ["Hf", 0.2372, 0.7983, 0.6779], ["Hf", 0.0236, 0.6248, 0.7917], ["Hf", 0.0511, 0.0527, 0.0166], ["O", 0.7304, 0.9561, 0.8875], ["O", 0.321, 0.6859, 0.5666], ["O", 0.3071, 0.6861, 0.0503], ["Hf", 0.0403, 0.6523, 0.4217], ["O", 0.2335, 0.4351, 0.3249], ["Hf", 0.4059, 0.5049, 0.9431], ["Hf", 0.6471, 0.8365, 0.552], ["O", 0.0765, 0.6909, 0.6217], ["O", 0.218, 0.9342, 0.0454], ["O", 0.1746, 0.1673, 0.116], ["O", 0.8226, 0.6469, 0.0934], ["O", 0.8135, 0.3502, 0.5182], ["O", 0.6243, 0.4958, 0.1734], ["O", 0.4861, 0.4959, 0.4176], ["O", 0.8098, 0.3294, 0.229], ["Hf", 0.2531, 0.5626, 0.2038], ["Hf", 0.5866, 0.0719, 0.4202], ["O", 0.5155, 0.0914, 0.8857], ["O", 0.9934, 0.8831, 0.0308], ["O", 0.3546, 0.8731, 0.2536], ["O", 0.9129, 0.7706, 0.7836], ["O", 0.6549, 0.0709, 0.233], ["O", 0.4182, 0.5998, 0.7962], ["Hf", 0.3488, 0.769, 0.4074], ["Tm", 0.4738, 0.5761, 0.6027], ["O", 0.6425, 0.4708, 0.6358], ["O", 0.893, 0.5127, 0.7344], ["O", 0.2954, 0.4468, 0.0681], ["O", 0.8014, 0.9471, 0.6405], ["O", 0.7396, 0.544, 0.4046], ["O", 0.3372, 0.2428, 0.2685], ["Hf", 0.1451, 0.7694, 0.0107], ["O", 0.8318, 0.4248, 0.9923], ["O", 0.6998, 0.9151, 0.3953], ["Hf", 0.8393, 0.2529, 0.078], ["O", 0.7975, 0.7189, 0.5756], ["Hf", 0.9172, 0.1813, 0.4943], ["O", 0.27, 0.893, 0.5156], ["O", 0.1718, 0.0927, 0.3276], ["O", 0.9832, 0.2351, 0.9615], ["O", 0.5387, 0.253, 0.4523], ["O", 0.1321, 0.2914, 0.757], ["Hf", 0.5906, 0.5962, 0.3127], ["Hf", 0.3183, 0.0604, 0.218], ["Hf", 0.3826, 0.3537, 0.4158], ["Hf", 0.8329, 0.7992, 0.962], ["O", 0.9603, 0.034, 0.8481], ["Hf", 0.0924, 0.1042, 0.7319], ["O", 0.0636, 0.4711, 0.9085], ["O", 0.4075, 0.0549, 0.3821], ["O", 0.751, 0.898, 0.0978], ["O", 0.0749, 0.1015, 0.5465], ["O", 0.1086, 0.6469, 0.1351], ["O", 0.4428, 0.0591, 0.094], ["Hf", 0.1501, 0.2752, 0.2685], ["O", 0.2013, 0.679, 0.354], ["Hf", 0.7991, 0.0655, 0.7716], ["O", 0.9081, 0.0948, 0.1269], ["O", 0.9682, 0.8077, 0.4398]]}, "run_times": ["r²SCAN and HSE06 on the channel's crystal in our DFT code (8 atoms): 8 s on 16 vCPUs (Intel Xeon).", "melt, quench and vibrations of the glass with PET-MAD, 6 runs (106 atoms): 1,986 to 2,251 s each on 4 vCPUs (AMD EPYC).", "r²SCAN relaxation of the glass in our DFT code, 6 runs (106 atoms): 213 to 810 s each on 16 vCPUs (AMD EPYC, Intel Xeon).", "levels of the glass in our DFT code, once with HSE06 and twice with dielectric-dependent PBE0, 6 runs (106 atoms): 457 to 835 s each on 16 vCPUs (AMD EPYC, Intel Xeon).", "melt and quench of the insulator on the channel with PET-MAD, 10 runs (286 atoms): 1,159 to 1,837 s each on 16 vCPUs (AMD EPYC).", "r²SCAN relaxation of the stack in our DFT code, 10 runs (382 atoms): 309 to 1,079 s each on 16 vCPUs (AMD EPYC, Intel Xeon)."]}